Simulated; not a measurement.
{"formula": "K2Sc2US6", "space_group": "C2/m", "property": "electric field gradients and quadrupole couplings", "method": {"name": "r²SCAN+rVV10", "program": "dft", "known_error": "In our tests on 74 crystals, none a known magnet or with a U, 83 quadrupole couplings lay typically 10% from the measured ones, but small ones can be far off, and in four salts with nearly degenerate d orbitals Fe's Mössbauer splittings were mostly 1.6 to 3 times too large."}, "notes": ["The gradients are for atoms at rest. Vzz is the tensor's principal value of largest size. A coupling is the size of eQVzz/h, for the isotope's tabulated quadrupole moment Q (Stone, IAEA, INDC(NDS)-0833, 2021). A site's number counts its element's sites in the structure's order.", "Spin–orbit coupling is left out, which can move the gradients at and beside U. In our tests it moved some heavy elements' by next to nothing, and Bi's in Bi₂Se₃ by over half.", "The remaining notes are on the crystal's structure and ground state.", "A partly filled 5f shell has several states in r²SCAN, and a calculation can end in one that is up to 0.1 eV per atom above the lowest, with another gap and another ranking of the magnetic orders.", "The ground state's moments on uranium are the spins alone, without the orbital moments that spin–orbit coupling brings. The real moments on uranium, and their order, may be quite different, or they may vanish.", "r²SCAN puts the filled 5f levels of uranium too high and the empty ones too low, so the real gap may be much wider than r²SCAN's.", "With spin–orbit coupling a gap in r²SCAN+rVV10 is usually too narrow, so it needn't be nearer the real one than the gap without.", "r²SCAN+rVV10 can choose the wrong magnetic order, or give one to a crystal that really has none."], "caution": "The crystal's structure or ground state is in some doubt; see the notes after the results.", "values": {"sites": {"K": {"Vzz_1e21_V_per_m2": -2.05, "asymmetry": 0.02, "isotope": "39K", "quadrupole_coupling_size_MHz": 2.99, "highest_NQR_line_MHz": 1.49}, "Sc": {"Vzz_1e21_V_per_m2": 0.49, "asymmetry": 0.32, "Vzz_axis": "at 51° to its shortest bond (to S)", "isotope": "45Sc", "quadrupole_coupling_size_MHz": 2.6, "highest_NQR_line_MHz": 0.551}, "U": {"Vzz_1e21_V_per_m2": null}, "S1": {"Vzz_1e21_V_per_m2": -1.85, "asymmetry": 0.45, "isotope": "33S", "quadrupole_coupling_size_MHz": 3.1, "highest_NQR_line_MHz": 1.6}, "S2": {"Vzz_1e21_V_per_m2": -1.47, "asymmetry": 0.67, "isotope": "33S", "quadrupole_coupling_size_MHz": 2.46, "highest_NQR_line_MHz": 1.32}}}, "structure": {"cell": {"a": 6.629, "b": 11.608, "c": 7.706, "beta": 106.73}, "sites": [["K", "4g", 0, 0.1654, 0], ["Sc", "4h", 0, 0.3327, 0.5], ["U", "2c", 0, 0, 0.5], ["S", "4i", 0.2799, 0, 0.3067], ["S", "8j", 0.235, 0.1728, 0.6929]], "relaxed_in": "r²SCAN+rVV10", "starting_structure": "a calculated one from the Alexandria database"}, "ground_state": {"method": "r²SCAN+rVV10", "program": "dft", "energy_above_hull_meV_per_atom": 9, "magnetic_order": "antiferromagnetic"}, "notes_on_the_results": {"notes": ["In 10²¹ V/m², Vzz comes out as +12.5 (asymmetry 0.27) at U. That isn't given as a value, since the f shell may be partly filled, and this calculation can't be relied on for which of its orbitals are filled.", "The gradients are those of the magnetic state, whose order, uneven filling of the orbitals or slight distortion can give a site a gradient or an asymmetry that the structure's symmetry forbids. Where it makes a site's atoms differ, the largest is given. Vzz runs from −1.47 to −1.39 at S2. An NQR line leaves out the hyperfine field of that order, which would split it.", "The remaining notes are on the crystal's structure and ground state.", "In its magnetic order, a distortion strains the crystal by up to 0.3% and shifts atoms by up to 0.01 Å, which is averaged out in the structure that is given."]}, "run_times": {"this_property": ["r²SCAN+rVV10 single point with electric field gradients (22 atoms, 84 k-points, spin-polarised): 8.3 min on 16 vCPUs (Intel Xeon)."]}}